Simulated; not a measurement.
{"formula": "MgCd4Te5", "space_group": "I-4m2", "property": "point defect", "of": {"defect": "interstitial Te"}, "method": {"name": "HSE06 supercell at one k-point, with the atoms held where r²SCAN+rVV10 left them after a search in PBEsol, and corrected for its size", "program": "VASP 6.6.1, with our DFT code for the band gap and the permittivities, and pydefect 0.10.1 for the correction", "known_error": "This sort of defect wasn't checked systematically, but donors' levels deeper than 0.1 eV were 0.3 eV from measured ones on average, and anion vacancies' 0.5 eV."}, "notes": ["Charges from +2 to −2 were calculated, in a supercell of 50 atoms whose images lie 10.3 Å apart. There, at one mean-value k-point, away from Γ, VASP relaxed 18 defect structures with PBEsol, and then, with r²SCAN+rVV10, the best at each charge that the defect held. A relaxation stops, often at its first step in the second functional, once it is predicted to gain under 4 meV more in the first or 8 meV in the second, and that gain is counted. One that runs out of steps may have up to 50 meV left. The size correction (after Kumagai and Oba) uses a static permittivity of 9.6 to 9.7 by axis.", "Each charge's spin was chosen at a k-point that splits degenerate levels, and in PBEsol unless another came close there, so a higher one may be the true one. Only its likeliest places were calculated, so a lower one may have been missed. Only the nearest neighbours are listed, so longer bonds may be left out.", "The remaining notes are on the crystal's structure and ground state.", "The gap in r²SCAN+rVV10 is typically 20 to 30% too narrow, by our tests.", "With spin–orbit coupling a gap in r²SCAN+rVV10 is usually too narrow, so it needn't be nearer the real one than the gap without."], "caution": "Some of these results are doubtful; see the notes after them.", "values": {"host_band_gap_eV": 1.86, "stable_charges": [2, 1, 0], "transition_levels": [{"charges": "+2/+1", "above_valence_band_eV": 0.11, "below_conduction_band_eV": 1.75}, {"charges": "+1/0", "above_valence_band_eV": 0.42, "below_conduction_band_eV": 1.44}]}, "structure": {"cell": {"a": 4.602, "c": 32.477}, "sites": [["Mg", "2a", 0, 0, 0], ["Cd", "4e", 0, 0, 0.1997], ["Cd", "4e", 0, 0, 0.4009], ["Te", "2c", 0, 0.5, 0.25], ["Te", "4f", 0, 0.5, 0.0484], ["Te", "4f", 0, 0.5, 0.6494]], "relaxed_in": "r²SCAN+rVV10", "starting_structure": "a calculated one, made by putting other elements into a structure from the Materials Project or the Crystallography Open Database and relaxing it with the learned potential PET-OMat"}, "ground_state": {"method": "r²SCAN+rVV10", "program": "our DFT code", "energy_above_hull_meV_per_atom": 1, "magnetic_order": "none"}, "notes_on_the_results": {"notes": ["VASP then ran HSE06 on four of the defect's structures and on the perfect cell, with the atoms held. Those are the states that were stable in r²SCAN or might become so, and the hybrid hasn't tested any other charge. The valence-band top is the perfect cell's highest level, moved by r²SCAN's step from its k-point to the true top, and the gap of 1.9 eV is HSE06's by our DFT code. These values leave out spin–orbit coupling, which narrows the ground state's gap by 0.25 eV.", "As the Fermi level rises through the gap, the defect's charge goes from +2 to +1, then 0. (+2/+1) lies 0.11 eV above the valence-band top and 1.75 eV below the conduction-band bottom. (+1/0) lies 0.42 eV above the valence-band top and 1.44 eV below the conduction-band bottom. No negative state was found to be stable in the gap (though the crossing (0/−1) lies only 0.45 eV inside the conduction band).", "Counting from the valence-band top, the study from r²SCAN+rVV10's energies, in the same gap, has (+2/+1) at 0.07 eV; (+1/0) at 0.45 eV.", "At a charge of 0, it has 1 Te at 2.73 Å and 2 Cd at 2.76 to 2.87 Å, and one Te atom has moved 1.4 Å away from it. At a charge of +1, with one unpaired electron and 68% of the atoms' spin on two Te, it has 2 Te at 2.73 to 3.26 Å and 2 Cd at 2.79 to 3.12 Å, and one Te atom has moved 1.2 Å away from it. At a charge of +2, it has 3 Te at 2.80 to 3.06 Å and 3 Cd at 3.06 to 3.25 Å, and one Cd atom has moved 0.7 Å away from it.", "That near the valence-band top, and at so high a charge, (+2/+1) may not lie in the gap at all, given the error of the correction for the cell's size."]}, "run_times": {"this_property": ["Our DFT code, r²SCAN single point, 2 runs (10 atoms): 7 s (25 k-points) and 15 s (128 k-points) on 4 vCPUs (Intel Xeon Platinum 8488C).", "Our DFT code, r²SCAN single point with band energies, 3 runs (10 atoms): from 10 s (25 k-points, bands at 3 k-points) to 24 s (25 k-points, bands at 49 k-points) on 4 vCPUs, summing to 45 s.", "Our DFT code, HSE06 single point (10 atoms, 25 k-points): 37 s on 16 vCPUs (AMD EPYC).", "Our DFT code, r²SCAN DFPT Γ-point phonons, permittivity and Born charges with their ground state (10 atoms, 49 k-points, 200-point k-mesh for the density and further k-points of its own for the field's response): 3.2 min on 4 vCPUs (AMD EPYC 9R45).", "pydefect, finite-size charge corrections, 21 runs: 2 to 4 s each on 4 vCPUs, summing to 53 s.", "Its runs, timed or not, include those on the perfect crystal, and the semilocal search for the defect's structures."]}}